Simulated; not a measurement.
{"reaction": "[MoOF₃(H₂O)₂] + H⁺ + e⁻ ⇌ [MoF₃(OH)(H₂O)₂]", "what": "Reduction of Mo(V) with 3 × fluoride, at a net charge of 0, to Mo(IV), with a proton for each electron", "ligand": {"name": "fluoride", "as_a_neutral_molecule": "HF", "SMILES_without_its_movable_protons,_and_with_its_donors_numbered": "[F-:1]"}, "about": "An equilibrium in water at 25 °C and infinite dilution, of the sort that decides what wet etches, cleans and polishes dissolve and keep in solution. A complex here has one central atom, and is given in its lowest form found, with whatever number of bound waters that has. Ions and ligands are crossed to fill series, so many of these species would really precipitate, polymerise or react further, or form too slowly to be seen, and none of that is considered.", "series": ["Reduction of M(V) with 3 × fluoride, at a net charge of 0, to M(IV), with a proton for each electron", "Reduction of Mo(V) with 3 × L, at a net charge of 0, to Mo(IV), with a proton for each electron", "Reduction of Mo(V) with n × fluoride, at a net charge of 0, to Mo(IV), with a proton for each electron", "Reduction of Mo(V) with 3 × fluoride, at a net charge of q, to Mo(IV), with a proton for each electron"], "method": {"solvent": "There are two models of the water, both inside a continuum. The fuller one gives each solute 12 explicit outer waters, beyond any that are bound to its centre. The other has no outer waters. The continuum has no hydrogen bonds, and hydrates small or highly charged ions too weakly, so without outer waters a reaction that neutralises charge is often too favourable by many powers of ten.", "structures": "The learned potential OrbMol-v2, with a cheap continuum and corrections from DFT, searched the number of bound waters, the donors, the protons' places, the shape and the conformation. The lowest forms were then relaxed in B3LYP-D4 by PySCF, in C-PCM water with SMD's radii, with def2-SVP on H to F, def2-TZVP on heavier atoms (less the main groups' f functions), and diffuse functions on N, chalcogens and halogens. They were ranked by their free energy in ωB97M-V, the main method, less 8 kJ/mol for each bound water, which is our estimate of its gain from outer waters. The lowest was given outer waters, as were any close second and any likely form with one or two more bound waters, which may last only among outer ones. The lowest of those was then taken, by that method and the potential's vibrations, or by DFT's own where those were in doubt. It's used in every method. The model with no outer waters uses the form from which that cluster was begun, which needn't be its own lowest. Except under its clusters, a species is described below as it is with no outer waters.", "outer_waters": "The learned potential searched about 250 arrangements of the outer waters on that form, and B3LYP-D4 relaxed the whole of the likeliest cluster in which the solute keeps its protons and ligands. Its vibrations are from one-sided differences of DFT's forces, less the potential's estimate of their anharmonic error. A solute X has the chemical potential of X(H₂O)₁₂, less that of (H₂O)₁₂ at a twelfth of the liquid's concentration. One minimum so stands for the liquid's many arrangements. Bound waters may come off as it relaxes, which leaves more than 12 outer ones, and those further ones are subtracted at water's own chemical potential. The solute's conformation isn't searched again among the waters, so it may keep an inner hydrogen bond that they would really open. A free ligand, or an ion with only water's ligands, usually has the mean of two or three independent searches. Any CCSD(T) value with outer waters is ωB97M-V's, plus what CCSD(T) changes in the reaction without them, in which each proton is for this counted as H₃O⁺ less H₂O. There is none if a species has another form among the waters.", "free_energies": "All methods share the terms for nuclear motion: a rigid rotor with B3LYP-D4's unscaled harmonic vibrations, from differences of its forces, with Grimme's free-rotor entropy for modes under about 100 cm⁻¹. Small imaginary wavenumbers, which waters' nearly free turns often give, count as real. The terms include the spin's multiplicity and the symmetry number, which for a complex and its clusters is that of its donors on the nearest ideal polyhedron, halved if it's chiral and its ligand isn't. A linear complex has the whole molecule's, if that is larger. Other forms, conformers and orbital degeneracy aren't counted. Solutes are at 1 mol/L, and water is the pure liquid.", "stand_ins": "So it searched again, with a closed-shell element standing in for the centre, for the outer waters of [MoOF₃(H₂O)₂], and for the outer waters of [MoF₃(OH)(H₂O)₂]. DFT relaxed both results with the real element, and the second was taken if it was clearly lower or a new form.", "energies": "Final energies are single points by PySCF, in the def2-TZVPD basis with density fitting, in SMD's continuum of water at 25 °C, with SMD18's radii for Br and I and at least 2 Å for each metal. Elements past Kr have def2's scalar-relativistic core potentials, and there is no other relativity, no spin–orbit coupling and no counterpoise correction. The second continuum is C-PCM, with 1.2 times the van der Waals radii (1.32 Å for H, and at least 2.4 Å for metals) and no surface tensions. The values in a vacuum are on the same structures. There most ions with two or more negative charges don't bind their last electrons, which only the basis holds in. Open shells are unrestricted. Several fillings of the centre's open shell were tried where its levels lie close.", "water": "With outer waters, a water molecule's chemical potential is the step from (H₂O)₁₂ to (H₂O)₁₃, by the means of about 16 searches of each. Without them, it's that of one molecule in the continuum, at 55.34 mol/L.", "electrons": "The electron is at the standard hydrogen electrode, with H₂ gas at 1 bar calculated in the same method.", "properties": "Charges, spins and Wiberg's bond orders are of ωB97M-V's orbitals in SMD, in intrinsic atomic orbitals that are built on the free atoms' Hartree–Fock orbitals. The frontier levels are that calculation's too, where the lowest empty one is often a diffuse state, and the dipole is about the centre of mass.", "tests": "Of 464 species that were searched again with twice the starts, 13 came out over 14 kJ/mol lower with outer waters, which is 2.5 powers of ten in a constant, and 13 as much higher. The largest fall was 25 kJ/mol. Of 925 searches of outer waters on ions that had several, 1 ended over 25 kJ/mol above their middle one, or the lower of two. Such a stray is left out, but wouldn't be noticed in a complex with a ligand, which nearly always has only one. In 189 reactions with no outer waters, ωB97M-V/def2-QZVPPD was 2.9 kJ/mol from the main method on average (4.2% of their free energies' mean size). In 189 reactions with no outer waters, ωB97M-V by Psi4 was 0.9 kJ/mol from the main method on average (1.3% of their free energies' mean size).", "runs": "The runs below include those on rival forms, whose warnings needn't apply to the forms that are used."}, "results": [{"model": "with 12 outer waters", "equation": "[MoOF₃(H₂O)₂] + H⁺ + e⁻ ⇌ [MoF₃(OH)(H₂O)₂]", "known_error": "Against 76 potentials that were measured, or follow from measured constants, ωB97M-V's values with 12 outer waters were 0.20 V off on average (34% of their mean size), with a mean error of +0.12. The other methods' average misses were: PBE0-D3(BJ) 0.19, r²SCAN-D4 0.31, CCSD(T) 0.08 (on 12). Between like-charged cases that differ only in the ion or the ligand, the 104 changes were off by 35% of their measured mean size, and 96% of the 83 of 0.2 V or more had the right sign. Within one oxidation state, the 46 changes were off by 14% of their measured mean size, and 100% of the 35 of 0.2 V or more had the right sign. The check of ωB97M-V, whose marks were 0.3 V, 50% and 85%, was passed. For the 4 with this case's charges, the mean error was +0.08. Too few have this ion or this ligand to give an error for those.", "scatter": "Independent searches of one solute's outer waters scatter by about 6 kJ/mol, which here is a standard deviation of about 0.08 in the value.", "standard potential against the hydrogen electrode, in V": {"ωB97M-V": -0.2, "PBE0-D3(BJ)": -0.3, "r²SCAN-D4": -0.58}, "agreement": "The 3 methods agree in sign, and span 0.38, or 190% of ωB97M-V's value. They share the structures and the model of the water, whose errors aren't in that spread."}, {"model": "with no outer waters", "equation": "[MoOF₃(H₂O)₂] + H⁺ + e⁻ ⇌ [MoF₃(OH)(H₂O)₂]", "known_error": "Against 76 potentials that were measured, or follow from measured constants, ωB97M-V's values with no outer waters were 0.47 V off on average (83% of their mean size), with a mean error of +0.43. The other methods' average misses were: PBE0-D3(BJ) 0.36, r²SCAN-D4 0.27, LC-ωPBE-D3(BJ) 0.44, CCSD(T) 0.29 (on 12). Between like-charged cases that differ only in the ion or the ligand, the 104 changes were off by 29% of their measured mean size, and 99% of the 83 of 0.2 V or more had the right sign. Within one oxidation state, the 46 changes were off by 18% of their measured mean size, and 100% of the 35 of 0.2 V or more had the right sign. The check of ωB97M-V, whose marks were 0.3 V, 50% and 85%, was missed. For the 4 with this case's charges, the mean error was +0.25. Too few have this ion or this ligand to give an error for those.", "standard potential against the hydrogen electrode, in V": {"ωB97M-V": -0.16, "PBE0-D3(BJ)": -0.24, "r²SCAN-D4": -0.51, "LC-ωPBE-D3(BJ)": -0.1}, "agreement": "The 4 methods agree in sign, and span 0.41, or 256% of ωB97M-V's value. They share the structures and the model of the water, whose errors aren't in that spread.", "in_another_continuum": {"ωB97M-V in C-PCM": -0.17}}], "change_per_unit_of_pH_V": -0.059, "free_energy's_parts_kJ_per_mol, with H₂ as the reductant": {"ωB97M-V energy in a vacuum": 9.8, "ωB97M-V SMD solvation": -20.5, "B3LYP-D4 nuclear motion, with spin and symmetry": 26.5, "total with no outer waters": 15.7, "ωB97M-V change to the model with outer waters": 3.9, "total with 12 outer waters": 19.6}, "species": [{"species": "[MoOF₃(H₂O)₂]", "spin": "doublet", "spins_tried": ["doublet"], "ωB97M-V_⟨S²⟩": 0.756, "coordination_number": 6, "shape": "distorted octahedral", "opposite_each_other": ["F and F", "F and H₂O", "H₂O and O"], "bonds_to_the_centre": [{"donor": "F", "B3LYP-D4_lengths_Å": [1.921, 1.935, 1.936], "ωB97M-V_bond_orders": [0.61, 0.58, 0.58]}, {"donor": "O", "B3LYP-D4_lengths_Å": [1.667], "ωB97M-V_bond_orders": [1.99]}, {"donor": "H₂O", "B3LYP-D4_lengths_Å": [2.148, 2.361], "ωB97M-V_bond_orders": [0.33, 0.18]}], "ωB97M-V_charges_e": {"Mo": 1.93, "F, on average": -0.59, "O": -0.5, "H₂O, on average": 0.17}, "ωB97M-V_spin_on_the_centre": 0.95, "most_positive_proton": {"on": "O", "ωB97M-V_charge_e": 0.452, "B3LYP-D4_bond_length_Å": 0.974}, "ωB97M-V_levels_eV": {"highest filled": -9.216, "lowest empty": -0.089}, "ωB97M-V_dipole_D": 12.85, "ωB97M-V_SMD_solvation_energy_kJ_per_mol": -144.0, "B3LYP-D4_zero_point_energy_kJ_per_mol": 152.6, "symmetry_number": 1, "searched": {"relaxations by the learned potential": 176, "constitutions ranked by DFT": 6, "forms that DFT began to relax": 9}, "other_forms": [{"form": "[MoOF₃(H₂O)]", "spin": "doublet", "shape": "square pyramidal", "donors": {"F": 3, "H₂O": 1, "O": 1}, "free_energy_above_it_with_no_outer_waters_kJ_per_mol": {"ωB97M-V": 12.1, "PBE0-D3(BJ)": 6.1, "r²SCAN-D4": 12.8, "LC-ωPBE-D3(BJ)": 8.2}}], "B3LYP-D4_harmonic_wavenumbers_cm⁻¹": "98 101 113 126 147 168 189 209 220 251 255 266 358 374 445 538 549 576 586 699 1021 1574 1584 3709 3752 3779 3828", "B3LYP-D4_atoms_Å": "Mo 0.000 0.000 0.000; F 0.687 -1.100 -1.417; F 0.500 -1.378 1.264; F -1.194 0.822 -1.282; O 1.205 1.138 0.187; O -1.253 0.823 1.539; O -1.810 -1.513 -0.094; H -1.399 0.303 2.350; H -2.678 -1.172 -0.364; H -1.973 -2.069 0.685; H -2.115 1.198 1.286", "its_clusters_with_outer_waters": [{"hydrogen_bonds_given_to_the_outer_waters": 4, "hydrogen_bonds_taken_from_them": 4, "ωB97M-V_charge_on_them_e": 0.24, "B3LYP-D4_bonds_to_the_centre_Å": {"F": [1.932, 1.955, 1.957], "O": [1.678], "H₂O": [2.074, 2.298]}, "ωB97M-V_chemical_potential_less_that_with_no_outer_waters_kJ_per_mol": -22.6}], "the_first_cluster's_B3LYP-D4_atoms_Å": "Mo 0.000 0.000 0.000; F 1.244 -0.940 -1.141; F 0.755 -0.978 1.516; F -1.071 0.325 -1.606; O 0.744 1.491 0.200; O -1.625 0.442 1.211; O -1.153 -1.982 -0.147; H -1.894 -0.233 1.924; H -2.132 -1.926 -0.344; H -1.095 -2.564 0.659; H -2.487 0.828 0.839; O 0.880 0.405 3.936; H 0.715 1.313 3.588; H 0.866 -0.156 3.136; O -2.418 -1.276 2.986; H -1.998 -2.141 2.762; H -2.082 -1.013 3.882; O -0.617 -3.968 -2.040; H -0.683 -3.192 -1.440; H -0.509 -3.592 -2.926; O -4.805 -1.007 1.714; H -4.039 -1.142 2.325; H -5.596 -1.294 2.193; O -3.789 -1.965 -0.667; H -3.909 -1.213 -1.287; H -4.240 -1.695 0.167; O -2.817 -5.555 1.158; H -3.031 -5.249 0.236; H -3.672 -5.608 1.613; O -1.248 -3.556 2.030; H -0.438 -3.924 2.414; H -1.820 -4.331 1.774; O -1.295 -0.466 5.313; H -0.488 -0.091 4.871; H -1.740 0.293 5.720; O -3.268 -4.607 -1.356; H -2.351 -4.484 -1.690; H -3.563 -3.689 -1.159; O -3.954 1.314 0.436; H -4.017 1.095 -0.521; H -4.448 0.594 0.888; O -3.708 0.363 -2.157; H -3.993 0.636 -3.042; H -2.728 0.413 -2.148; O 0.427 2.895 2.757; H 0.508 2.596 1.833; H -0.502 3.157 2.846"}, {"species": "[MoF₃(OH)(H₂O)₂]", "spin": "triplet", "spins_tried": ["triplet", "singlet"], "ωB97M-V_⟨S²⟩": 2.007, "coordination_number": 6, "shape": "distorted octahedral", "opposite_each_other": ["F and F", "F and H₂O", "H₂O and OH"], "bonds_to_the_centre": [{"donor": "F", "B3LYP-D4_lengths_Å": [1.929, 1.93, 1.972], "ωB97M-V_bond_orders": [0.62, 0.62, 0.56]}, {"donor": "OH", "B3LYP-D4_lengths_Å": [1.886], "ωB97M-V_bond_orders": [0.96]}, {"donor": "H₂O", "B3LYP-D4_lengths_Å": [2.189, 2.274], "ωB97M-V_bond_orders": [0.3, 0.24]}], "ωB97M-V_charges_e": {"Mo": 1.83, "F, on average": -0.6, "H₂O, on average": 0.17, "OH": -0.36}, "ωB97M-V_spin_on_the_centre": 1.82, "most_positive_proton": {"on": "O", "ωB97M-V_charge_e": 0.446, "B3LYP-D4_bond_length_Å": 0.973}, "ωB97M-V_levels_eV": {"highest filled": -8.676, "lowest empty": -0.116}, "ωB97M-V_dipole_D": 14.25, "ωB97M-V_SMD_solvation_energy_kJ_per_mol": -164.5, "B3LYP-D4_zero_point_energy_kJ_per_mol": 179.8, "symmetry_number": 1, "searched": {"relaxations by the learned potential": 352, "constitutions ranked by DFT": 20, "forms that DFT began to relax": 18}, "other_forms": [{"form": "[MoF₃(OH)(H₂O)]", "spin": "triplet", "shape": "trigonal bipyramidal", "donors": {"F": 3, "OH": 1, "H₂O": 1}, "free_energy_above_it_with_no_outer_waters_kJ_per_mol": {"ωB97M-V": 25.4, "PBE0-D3(BJ)": 18.4, "r²SCAN-D4": 25.2, "LC-ωPBE-D3(BJ)": 21.6}}, {"form": "[MoF₃(OH)(H₂O)₂]", "spin": "singlet", "shape": "octahedral", "donors": {"F": 3, "H₂O": 2, "OH": 1}, "free_energy_above_it_with_no_outer_waters_kJ_per_mol": {"ωB97M-V": 73.2, "PBE0-D3(BJ)": 92.7, "r²SCAN-D4": 104.6, "LC-ωPBE-D3(BJ)": 91.4}}], "B3LYP-D4_harmonic_wavenumbers_cm⁻¹": "34 104 123 130 146 150 159 189 204 218 225 306 368 429 449 455 517 552 560 622 673 674 817 1575 1594 3712 3722 3739 3794 3814", "B3LYP-D4_atoms_Å": "Mo 0.000 0.000 0.000; F -1.198 1.321 -0.736; F 1.023 -0.836 1.407; F -1.442 -1.336 0.154; O 1.601 1.482 -0.174; O 0.635 -0.878 -1.544; O -0.807 1.020 1.865; H 2.242 1.543 0.557; H 1.344 2.397 -0.385; H 1.420 -0.491 -1.975; H -0.223 1.017 2.643; H -1.112 1.937 1.761", "its_clusters_with_outer_waters": [{"hydrogen_bonds_given_to_the_outer_waters": 5, "hydrogen_bonds_taken_from_them": 4, "ωB97M-V_charge_on_them_e": 0.26, "B3LYP-D4_bonds_to_the_centre_Å": {"F": [1.957, 1.96, 2.011], "OH": [1.879], "H₂O": [2.133, 2.196]}, "ωB97M-V_chemical_potential_less_that_with_no_outer_waters_kJ_per_mol": -18.7}], "the_first_cluster's_B3LYP-D4_atoms_Å": "Mo 0.000 0.000 0.000; F -0.436 1.354 -1.345; F 0.320 -1.033 1.634; F -1.907 -0.635 0.047; O 1.997 0.748 0.028; O 0.453 -1.391 -1.179; O -0.469 1.606 1.422; H 2.449 0.742 0.919; H 2.143 1.665 -0.358; H 1.417 -1.650 -1.214; H -0.002 1.521 2.306; H -1.423 1.824 1.637; O -1.642 3.807 -1.409; H -1.049 4.178 -0.721; H -1.287 2.901 -1.518; O 2.332 3.186 -0.940; H 1.679 3.685 -0.390; H 3.199 3.555 -0.712; O -5.430 -1.737 2.866; H -6.038 -1.359 2.214; H -4.574 -1.271 2.708; O -4.001 3.423 -0.105; H -3.173 3.570 -0.634; H -4.547 2.831 -0.645; O -3.003 -0.472 2.511; H -3.134 0.502 2.458; H -2.607 -0.679 1.634; O 3.076 0.673 2.471; H 2.296 0.881 3.041; H 3.757 1.325 2.696; O 0.713 1.238 3.766; H 0.672 1.985 4.383; H 0.087 0.549 4.125; O -1.083 -0.635 4.495; H -1.779 -0.603 3.791; H -1.554 -0.464 5.324; O -2.970 2.246 2.073; H -3.007 2.894 2.793; H -3.415 2.675 1.290; O 3.038 -2.221 -0.995; H 3.663 -1.555 -1.320; H 3.082 -2.153 -0.008; O 0.292 4.178 0.581; H 0.053 3.308 0.974; H 0.388 4.791 1.326; O 2.867 -2.051 1.754; H 3.223 -1.190 2.055; H 1.904 -1.878 1.761"}], "run_times": ["a search by a learned potential (OrbMol-v2, with a cheap continuum), with single points and forces by B3LYP-D4 in C-PCM water in PySCF, 3 runs (14 to 15 atoms): 147 to 216 s each on 8 vCPUs (AMD EPYC, Intel Xeon).", "relaxation of the likeliest forms by B3LYP-D4 in C-PCM water, in PySCF, 3 runs (11 to 15 atoms): 271 to 443 s each on 8 vCPUs (AMD EPYC, Intel Xeon).", "a search by a learned potential (OrbMol-v2, with a cheap continuum), with single points by B3LYP-D4 in C-PCM water in PySCF (3 atoms): 18 s on 8 vCPUs (AMD EPYC).", "relaxation of the likeliest forms by B3LYP-D4 in C-PCM water, in PySCF (3 atoms): 17 s on 4 vCPUs (AMD EPYC).", "vibrations by B3LYP-D4 in C-PCM water, in PySCF, 5 runs (2 to 12 atoms): 5 to 344 s each on 4 vCPUs (AMD EPYC).", "def2-TZVPD single points in PySCF, in four functionals in SMD water, and in ωB97M-V also in C-PCM and a vacuum, 11 runs (2 to 12 atoms): 5 to 323 s each on 4 vCPUs (AMD EPYC).", "vibrations by B3LYP-D4 in C-PCM water, in PySCF, 2 runs (11 to 12 atoms): 107 to 144 s each on 16 vCPUs (AMD EPYC).", "a search of outer waters by a learned potential (OrbMol-v2, with a cheap continuum), 2 runs (47 to 48 atoms): 756 to 904 s each on 32 vCPUs (AMD EPYC).", "relaxation with outer waters by B3LYP-D4 in C-PCM water, in PySCF, 4 runs (47 to 48 atoms): 899 to 1,445 s each on 16 vCPUs (AMD EPYC, Intel Xeon).", "a search of outer waters by a learned potential (OrbMol-v2, with a cheap continuum), with a closed-shell stand-in for the centre, 2 runs (47 to 48 atoms): 1,054 to 1,109 s each on 32 vCPUs (AMD EPYC, Intel Xeon).", "vibrations with outer waters by B3LYP-D4 in C-PCM water, in PySCF, 4 runs (47 to 48 atoms): 1,643 to 2,181 s each on 32 vCPUs (AMD EPYC).", "def2-TZVPD single points in PySCF, in three functionals in SMD water, 2 runs (47 to 48 atoms): 1,262 to 1,291 s each on 16 vCPUs (AMD EPYC, Intel Xeon).", "relaxation by B3LYP-D4 in C-PCM water, in PySCF (2 atoms): 17 s on 4 vCPUs (AMD EPYC)."]}